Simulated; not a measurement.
{"formula": "SrCaZnSb2", "space_group": "Cmc2_1", "property": "surface energy and band edges", "of": {"face": "(0 2 1)", "terminations": ["Sr, with Sb at 0.16 Å and Ca at 0.49 Å beneath it as cut", "Sb, with Ca at 0.27 Å beneath it as cut"]}, "method": {"name": "r²SCAN+rVV10 on a slab", "program": "dft"}, "notes": ["The slab's two sides differ, so its energy and stress are their means, and any pair of numbers is in the order of the terminations.", "The slab is bare and stoichiometric. A learned potential (PET-OMat) chose its cut.", "The values leave out spin–orbit coupling.", "The remaining notes are on the crystal's structure and ground state.", "With spin–orbit coupling a gap in r²SCAN+rVV10 is usually too narrow, so it needn't be nearer the real one than the gap without."], "caution": "Some of these results are doubtful; see the notes after them.", "values": {"mean_surface_energy_J_per_m2": null, "ionisation_energy_eV": null, "electron_affinity_eV": null}, "structure": {"cell": {"a": 4.585, "b": 17.621, "c": 7.234}, "sites": [["Sr", "4a", 0, 0.202, 0], ["Ca", "4a", 0, 0.0168, 0.282], ["Zn", "4a", 0, 0.41, 0.1233], ["Sb", "4a", 0, 0.1629, 0.5261], ["Sb", "4a", 0, 0.4365, 0.5027]], "relaxed_in": "r²SCAN+rVV10", "starting_structure": "a calculated one from the Open Quantum Materials Database", "slab": {"atoms": 40, "thickness_A": 22.4, "surface_cell": {"a": 4.59, "b": 11.63, "gamma": 101.4}}}, "ground_state": {"method": "r²SCAN+rVV10", "program": "dft", "energy_above_hull_meV_per_atom": 0, "magnetic_order": "none"}, "notes_on_the_results": {"notes": ["As cut, the slab has an electric field inside, from a polar cut or from charge that passes between its sides, and it wasn't relaxed. Another termination of this face needn't have one. Such a field tilts a slab's levels, and makes its energy depend on its thickness. So its figures are unreliable, and none is given as a value.", "The cut breaks 7.7 Sr–Sb (3.31 to 3.87 Å), 5.7 Ca–Sb (3.12 to 3.16 Å) and 1.9 Zn–Sb (2.84 Å) bonds per nm², besides 3.8 Ca–Zn (3.61 Å), 1.9 Ca–Ca (3.67 Å), 1.9 Sr–Ca (3.85 Å) and 1.9 Sr–Zn (3.77 Å) contacts, for the two new faces together.", "The remaining notes are on the crystal's structure and ground state.", "In r²SCAN+rVV10, a gap as narrow as this crystal's is often half the real one, or less."], "on_the_method": {"known_error": "None applies, since it gives no value."}}, "run_times": {"this_property": ["The learned potential PET-OMat, first guess at the structure, which DFT may not use (10 atoms): 9 s on 4 vCPUs (AMD EPYC).", "The learned potential PET-OMat, screening and relaxations of candidate slabs, 4 runs (at most 128 atoms): from 29 s (1 face) to 4.7 min (13 faces) on 16 vCPUs, summing to 7.2 min.", "r²SCAN+rVV10 single point, 19 runs: from 15 s (20 atoms, 80 k-points) to 7.5 min (80 atoms, 30 k-points, cell with vacuum) on 16 vCPUs (AMD EPYC), summing to 32 min.", "r²SCAN+rVV10 single point, 5 runs: from 21 s (10 atoms, 140 k-points) to 41 s (10 atoms, 147 k-points) on 4 vCPUs (AMD EPYC), summing to 2.2 min.", "r²SCAN+rVV10 relaxation in a fixed cell, 4 runs (cell with vacuum): from 19 s (20 atoms, 20 k-points, 4 steps) to 3.0 min (80 atoms, 8 k-points, 5 steps) on 16 vCPUs (AMD EPYC), summing to 4.6 min.", "r²SCAN+rVV10 single point with band energies, 2 runs (cell with vacuum): 53 s (30 atoms, 28 k-points, bands at 22 k-points) and 4.4 min (80 atoms, 8 k-points, bands at 14 k-points) on 16 vCPUs (AMD EPYC).", "r²SCAN+rVV10 single point with band energies, 2 runs (10 atoms, bands at 1 k-point): 9 s (48 k-points) and 12 s (80 k-points) on 4 vCPUs (AMD EPYC).", "HSE06 single point with band energies (10 atoms, 48 k-points, bands at 1 k-point): 26 s on 16 vCPUs (AMD EPYC).", "HSE06 single point, 2 runs (cell with vacuum): 43 s (20 atoms, 12 k-points) and 2.2 min (50 atoms, 3 k-points) on 16 vCPUs (AMD EPYC).", "Together these used 14 vCPU-hours.", "These runs were for 6 cuts of its faces together."]}}